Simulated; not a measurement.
{"title": "P in place of N, by its depth in AlN(10-10)", "sort": "surface segregation", "process": "epitaxy on AlN from the vapour, or its doping, pretreatment or contamination", "equation": "P (deep) + N (shallow) → P (shallow) + N (deep)", "surface": "AlN(10-10): the unreconstructed m-plane. It is clean.", "series": [{"series": "surface segregation, as the dopant changes (its sublattice: anion sites; crystal: AlN; face: (10-10); cover: none)", "what_changes": "the dopant", "here": "P"}, {"series": "surface segregation, as the crystal changes (dopant: P; its sublattice: anion sites; face: (10-10); cover: none)", "what_changes": "the crystal", "here": "AlN"}, {"series": "surface segregation, as the face changes (dopant: P; its sublattice: anion sites; crystal: AlN; cover: none)", "what_changes": "the face", "here": "(10-10)"}], "method": {"slab": "The slab has 10 atomic layers, and was built at the bulk's r²SCAN+rVV10 lattice constants. Its lowest two layers are held, as is the underside's ending of H. The top's reconstruction and cover were chosen, and weren't tested against others. The dopant was relaxed from the lattice's sites. No other form, such as an interstitial, was searched for. For this record DFT relaxed all but the 48 held atoms of the slab's 176 (Al₈₀PN₇₉H₁₆), in a periodic cell of 12.42 by 9.95 Å at 90° (1.23 nm²) that is 25 Å high.", "dft": "Plane-wave PAW DFT in our DFT code, with a cutoff of 510 eV (around which the plane waves fade out), a 2×2 mesh of k-points shifted from Γ by 0.5 and 0.5 of a step, Gaussian smearing of 0.02 eV and a dipole correction. Structures were converged on r²SCAN+rVV10's own forces, to 0.03 eV/Å unless a doubt says otherwise, by our optimiser, in which a learned potential only chooses the next point. Each energy is then a single point with a search for lower electronic states, magnetic ones included. The values in HSE06-D3(BJ), rev-vdW-DF2, RPBE and ωB97M-V are such single points on r²SCAN+rVV10's structures, and not those methods' own minima or saddles. RPBE has no dispersion term, so can put a state that dispersion binds, as it does a large adsorbed molecule, far too high.", "search": "Each slab was relaxed by DFT from the built lattice, with no search for rebuilt forms, so a lower form may exist."}, "known_errors": ["This sort of step missed our check against measurements. Against 6 measured segregation enthalpies on Si(001) and Ge(001), r²SCAN+rVV10 was off by 0.29 eV on average (53% of their mean size), and too low in 4. On the same structures the error was 0.30 eV (53%) in HSE06-D3(BJ), 0.26 eV (47%) in rev-vdW-DF2, 0.28 eV (51%) in RPBE. Of 9 differences over 0.3 eV between those cases, r²SCAN+rVV10 had the right sign in 8, and was off by 0.39 eV (72%) on average. The references are all one laboratory's, from growth that may not have reached equilibrium, and no compound was checked.", "On our structures, mostly of non-metals, VASP's single points repeated 133 of r²SCAN+rVV10's barriers to 0.008 eV on average (1% of their mean size), and 159 reaction energies to 0.012 eV (1%). A finer k-mesh moved such values by under 0.01 eV on average (under 1%), and by 0.17 eV at most.", "Segregation energies can depend more on the k-mesh than that average, where the dopant gives a carrier. A dopant can also give its carrier to the surface's own states, and its energy then needn't have levelled off by the deep reference's layer.", "Energies are electronic ones, extrapolated to no smearing, with no zero-point, thermal or entropy terms and no spin–orbit coupling. They hold for this slab and coverage, and the slab's size wasn't varied for this case."], "values": [{"quantity": "segregation energy to the top atomic layer", "definition": "The neutral slab's energy with the P atom there, less that with it in the sixth atomic layer, so it's negative where the shallower site is favoured. There is one P atom to 123 Å² of the face, so neither state is the dilute bulk's.", "eV": {"r²SCAN+rVV10": -3.1, "HSE06-D3(BJ)": -2.92, "rev-vdW-DF2": -2.95, "RPBE": -3.03, "ωB97M-V": -3.13}, "agreement": "The slab's 4 methods with dispersion agree on the sign, and span 0.21 eV, or 7% of r²SCAN+rVV10's value. RPBE, without dispersion, has the same sign as r²SCAN+rVV10."}, {"quantity": "segregation energy to the second atomic layer", "definition": "As for the value before, at this site.", "eV": {"r²SCAN+rVV10": -0.94, "HSE06-D3(BJ)": -0.84, "rev-vdW-DF2": -0.85, "RPBE": -0.86, "ωB97M-V": -0.87}, "agreement": "The slab's 4 methods with dispersion agree on the sign, and span 0.10 eV, or 11% of r²SCAN+rVV10's value. RPBE, without dispersion, has the same sign as r²SCAN+rVV10."}, {"quantity": "segregation energy to the third atomic layer", "definition": "As for the value before, at this site.", "eV": {"r²SCAN+rVV10": -0.45, "HSE06-D3(BJ)": -0.43, "rev-vdW-DF2": -0.45, "RPBE": -0.52, "ωB97M-V": -0.44}, "agreement": "The slab's 4 methods with dispersion agree on the sign, and span 0.02 eV, or 4% of r²SCAN+rVV10's value. RPBE, without dispersion, has the same sign as r²SCAN+rVV10."}, {"quantity": "segregation energy to the fourth atomic layer", "definition": "As for the value before, at this site.", "eV": {"r²SCAN+rVV10": -0.07, "HSE06-D3(BJ)": -0.07, "rev-vdW-DF2": -0.08, "RPBE": -0.07, "ωB97M-V": -0.06}, "agreement": "The slab's 4 methods with dispersion agree on the sign, and span 0.02 eV. RPBE, without dispersion, has the same sign as r²SCAN+rVV10."}], "states": {"about": "All of these are r²SCAN+rVV10's, unless a key names another method. An atom's number is its place in the cell, and a bonded neighbour is any atom within about 1.3 times the sum of the covalent radii, which at a saddle can be a mere contact. A slab's gap and edges are those of the whole thin slab at its k-points, surface states and underside included, so they aren't the material's own. Those points omit Γ, so they can overstate even the slab's gap, and serve only to compare states. The dipole is the whole cell's, and is positive where its positive end is on top.", "each": [{"state": "P in the top atomic layer", "formula": "Al₈₀PN₇₉H₁₆", "forms_relaxed_by_dft": 1, "bonded_neighbours_Å": {"P6": "Al2 2.24, Al26 2.34, Al27 2.34"}, "bader_charges_e": {"P6": -2.2}, "gap_eV": {"r²SCAN+rVV10": 2.8, "HSE06-D3(BJ)": 3.43}, "band_edges_from_the_vacuum_eV": {"r²SCAN+rVV10": {"highest_filled": -5.39, "lowest_empty": -2.6}, "HSE06-D3(BJ)": {"highest_filled": -5.78, "lowest_empty": -2.35}}, "dipole_e_Å": 0.79, "positions_Å": "Al2 4.66 2.47 19.05; P6 4.66 4.51 19.97; Al26 3.02 4.95 18.36; Al27 6.30 4.95 18.36"}, {"state": "P in the second atomic layer", "formula": "Al₈₀PN₇₉H₁₆", "forms_relaxed_by_dft": 1, "bonded_neighbours_Å": {"P22": "Al1 2.18, Al2 2.18, Al18 2.28, Al34 2.45"}, "bader_charges_e": {"P22": -2.29}, "gap_eV": {"r²SCAN+rVV10": 2.93, "HSE06-D3(BJ)": 3.64}, "band_edges_from_the_vacuum_eV": {"r²SCAN+rVV10": {"highest_filled": -5.4, "lowest_empty": -2.47}, "HSE06-D3(BJ)": {"highest_filled": -5.85, "lowest_empty": -2.21}}, "dipole_e_Å": 0.99, "positions_Å": "Al1 1.27 2.88 19.18; Al2 4.94 2.88 19.18; Al18 3.10 -0.48 18.44; P22 3.10 1.77 18.79; Al34 3.10 2.50 16.45"}, {"state": "P in the third atomic layer", "formula": "Al₈₀PN₇₉H₁₆", "forms_relaxed_by_dft": 1, "bonded_neighbours_Å": {"P38": "Al57 2.19, Al58 2.19, Al34 2.23, Al26 2.28, Al42 2.98"}, "bader_charges_e": {"P38": -2.37}, "gap_eV": {"r²SCAN+rVV10": 2.78, "HSE06-D3(BJ)": 3.39}, "band_edges_from_the_vacuum_eV": {"r²SCAN+rVV10": {"highest_filled": -5.23, "lowest_empty": -2.45}, "HSE06-D3(BJ)": {"highest_filled": -5.58, "lowest_empty": -2.19}}, "dipole_e_Å": 0.88, "positions_Å": "Al26 3.10 5.02 18.84; Al34 3.10 2.16 16.46; P38 3.10 4.39 16.65; Al42 3.10 7.37 16.49; Al57 1.36 5.03 15.49; Al58 4.85 5.03 15.49"}, {"state": "P in the fourth atomic layer", "formula": "Al₈₀PN₇₉H₁₆", "forms_relaxed_by_dft": 1, "bonded_neighbours_Å": {"P54": "Al35 2.18, Al34 2.18, Al66 2.20, Al50 2.23"}, "bader_charges_e": {"P54": -2.36}, "gap_eV": {"r²SCAN+rVV10": 3.2, "HSE06-D3(BJ)": 3.81}, "band_edges_from_the_vacuum_eV": {"r²SCAN+rVV10": {"highest_filled": -5.57, "lowest_empty": -2.37}, "HSE06-D3(BJ)": {"highest_filled": -5.93, "lowest_empty": -2.11}}, "dipole_e_Å": 1.0, "positions_Å": "Al34 2.86 2.60 16.61; Al35 6.45 2.60 16.61; Al50 4.66 -0.38 15.62; P54 4.66 1.84 15.63; Al66 4.66 2.57 13.55"}, {"state": "P in the sixth atomic layer", "formula": "Al₈₀PN₇₉H₁₆", "forms_relaxed_by_dft": 1, "bonded_neighbours_Å": {"P86": "Al65 2.18, Al66 2.18, Al98 2.18, Al82 2.22"}, "bader_charges_e": {"P86": -2.37}, "gap_eV": {"r²SCAN+rVV10": 3.27, "HSE06-D3(BJ)": 3.88}, "band_edges_from_the_vacuum_eV": {"r²SCAN+rVV10": {"highest_filled": -5.62, "lowest_empty": -2.35}, "HSE06-D3(BJ)": {"highest_filled": -5.97, "lowest_empty": -2.09}}, "dipole_e_Å": 1.0, "positions_Å": "Al65 1.32 2.57 13.94; Al66 4.89 2.57 13.94; Al82 3.10 -0.38 12.91; P86 3.10 1.84 12.93; Al98 3.10 2.57 10.87"}]}, "run_times": ["r²SCAN+rVV10 relaxation in our DFT code, with the learned potential PET-MAD choosing the steps, 5 runs (176 atoms): 90 to 205 s each on 16 vCPUs (AMD EPYC, Intel Xeon).", "r²SCAN+rVV10 single point in our DFT code, with a search for lower electronic states, 5 runs (176 atoms): 110 to 197 s each on 16 vCPUs (AMD EPYC, AMD EPYC 9755, Intel Xeon).", "rev-vdW-DF2 single point in our DFT code, with a search for lower electronic states, 5 runs (176 atoms): 57 to 281 s each on 16 vCPUs (AMD EPYC, AMD EPYC 9755, Intel Xeon).", "RPBE single point in our DFT code, with a search for lower electronic states, 5 runs (176 atoms): 58 to 83 s each on 16 vCPUs (AMD EPYC, Intel Xeon).", "HSE06-D3(BJ) single point in our DFT code, with a search for lower electronic states, 5 runs (176 atoms): 619 to 1,263 s each on 16 vCPUs (AMD EPYC, Intel Xeon, Intel Xeon 6975P-C).", "ωB97M-V single point in our DFT code, with a search for lower electronic states, 5 runs (176 atoms): 2,692 to 3,947 s each on 16 vCPUs (AMD EPYC, AMD EPYC 9755, Intel Xeon 6975P-C)."]}